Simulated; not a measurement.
{"material": "amorphous Pb₄₂Ge₂₅Bi₂₁Nb₁₂ oxide", "nominal_atomic_percent": {"Bi": 8.28, "Ge": 9.86, "Nb": 4.73, "O": 60.55, "Pb": 16.57}, "how_its_cells_were_made": "The learned potential PET-MAD-S 1.6 cooled 6 melts of about 102 atoms (starting temperature 3600 to 4200 K) at 80 to 92 K/ps, with its pressure corrected to DFT's, to 45% of their starting temperature, and then to 300 K in a few ps. VASP, in r²SCAN+rVV10 without spin, then relaxed each glass's atoms and volume at 0 K. Springs kept the hot anions from pairing. So fast a quench leaves more disorder than a real glass has, and the composition may really crystallise or unmix.", "cell": "Number 6 of 6. One cell's values scatter about the glass's.", "atoms_in_the_cell": {"Bi": 9, "Ge": 10, "Nb": 5, "O": 63, "Pb": 17}, "structure": {"method": "A learned potential's quench, last relaxed in r²SCAN+rVV10 by our DFT code.", "cubic_cell_side_angstrom": 11.971, "positions_angstrom": {"Bi": [[3.44, 4.72, 2.45], [7.4, 1.38, 4.88], [1.89, 10.46, 3.94], [1.24, 9.53, 11.47], [6.26, 5.01, 5.67], [1.08, 3.73, 0.22], [1.48, 2.8, 5.09], [10.63, 3.46, 7.48], [9.18, 7.14, 5.6]], "Ge": [[11.24, 9.9, 2.4], [9.75, 5.61, 1.15], [0.71, 6.24, 6.7], [3.64, 8.31, 2.02], [3.15, 4.27, 7.43], [9.59, 4.07, 4.13], [5.4, 10.58, 9.63], [4.33, 1.15, 3.83], [10.78, 0.16, 11.91], [7.62, 3.18, 8.07]], "Nb": [[11.68, 6.05, 10.16], [0.23, 11.91, 6.43], [8.95, 10.51, 4.91], [3.88, 0.77, 7.31], [3.64, 7.05, 5.14]], "O": [[6.55, 9.28, 9.34], [4.7, 0.64, 5.52], [7.46, 2.09, 9.42], [8.61, 2.33, 6.88], [2.39, 5.86, 4.24], [3.39, 2.62, 3.75], [9.68, 9.56, 3.19], [11.12, 1.81, 0.4], [3.32, 6.75, 1.36], [2.19, 0.18, 7.78], [10.08, 5.26, 2.89], [11.65, 9.1, 0.86], [6.12, 11.86, 10.57], [9.45, 7.26, 7.66], [7.43, 2.06, 0.4], [0.34, 11.33, 2.68], [11.15, 5.09, 0.2], [6.17, 3.98, 7.59], [9.89, 9.42, 6.12], [3.31, 8.39, 3.75], [9.25, 0.18, 11.02], [11.44, 11.62, 8.13], [1.38, 5.65, 11.16], [4.69, 1.64, 8.6], [10.38, 1.96, 9.0], [7.05, 6.75, 6.53], [3.15, 2.67, 6.64], [5.93, 1.38, 3.16], [7.84, 11.49, 6.1], [0.12, 11.38, 11.02], [0.14, 6.75, 8.28], [8.76, 4.41, 8.62], [11.61, 4.37, 9.4], [11.44, 6.29, 5.47], [0.32, 8.9, 3.51], [8.28, 4.83, 0.68], [1.98, 7.39, 6.4], [7.55, 9.28, 4.6], [4.68, 10.97, 8.03], [1.45, 4.64, 6.87], [4.19, 8.55, 6.31], [5.19, 6.5, 4.31], [8.64, 0.17, 3.66], [7.67, 9.26, 0.46], [3.58, 11.8, 2.98], [8.42, 2.97, 3.39], [2.58, 9.64, 1.47], [9.86, 6.55, 10.37], [5.19, 9.03, 1.62], [10.15, 11.25, 1.34], [0.3, 1.93, 6.92], [1.53, 0.65, 5.02], [10.9, 3.15, 4.77], [3.34, 4.04, 0.31], [8.73, 4.94, 5.39], [4.13, 5.45, 6.52], [1.09, 10.19, 6.26], [4.29, 9.76, 10.77], [3.2, 4.18, 9.13], [0.18, 8.01, 10.46], [9.62, 7.34, 1.22], [1.38, 4.26, 2.23], [10.78, 11.78, 5.23]], "Pb": [[2.57, 9.23, 7.72], [0.62, 1.33, 9.32], [7.94, 6.42, 8.99], [8.95, 0.22, 8.68], [5.61, 2.06, 10.7], [9.74, 8.72, 11.41], [6.35, 9.16, 6.75], [3.57, 5.65, 10.76], [6.8, 3.52, 1.85], [10.76, 1.14, 3.12], [7.75, 11.74, 0.88], [0.37, 6.6, 3.21], [7.72, 8.17, 2.45], [6.0, 8.17, 11.38], [4.37, 11.12, 0.93], [9.3, 2.97, 11.08], [10.95, 8.94, 8.13]]}}, "density": {"method": "The volume that VASP's r²SCAN+rVV10 gave after the learned potential's quench.", "known_error": "It was 4% from the measured density (root mean square) in 45 oxide glasses and dense films.", "g_per_cm3": 7.36}, "thermal_conductivity": {"method": "Calculated by the harmonic theory of Allen and Feldman, in r²SCAN+rVV10 without spin, by our plane-wave PAW DFT code. That relaxed the cell's atoms again at its volume, to 0.003 eV/Å, and found its force constants by perturbation theory, at 500 eV and Γ. They were interpolated to 4×4×4 wavevectors, with the long-ranged forces of the Born charges. A mode's diffusivity sums its couplings to the others by the heat flux, and we gave that sum's delta function a Gaussian's standard deviation of 0.8 meV, which is four spacings of the lower half of the modes. The modes have Bose–Einstein statistics, and the structure is frozen at every temperature. Anharmonicity, the long free paths of sound waves, any electrons' heat and a film's interfaces are left out.", "known_error": "It usually reads low, and it failed its check on films. For about 55 bulk oxide glasses at room temperature, it gave a median 0.8 of the measured value, and 0.65 to 1.1 for eight in ten. About a quarter of those were measured as diffusivities, which we multiplied by our own heat capacities. For 19 oxide and nitride films the median was 0.8 too, but that range was 0.5 to 1.6, and it predicted the changes between one laboratory's films no better than assuming none. In–Zn and In–Ga–Zn oxides read 0.45 to 0.75, and no oxide of Hf or Zr could be checked. Other temperatures are nearly unchecked, and the cold values can be much lower still, as Si₃N₄'s was at 100 K.", "at_300_k_w_per_m_k": 0.46, "along_x_y_and_z_at_300_k_w_per_m_k": [0.441, 0.454, 0.484], "by_temperature_w_per_m_k": {"100 K": 0.261, "150 K": 0.34, "200 K": 0.395, "250 K": 0.433, "300 K": 0.46, "400 K": 0.493, "500 K": 0.511, "600 K": 0.521}}, "dielectric_response": {"method": "Perturbation theory in r²SCAN+rVV10 by our DFT code, on a shifted 2×2×2 mesh, with the ions' part from the harmonic modes at Γ. One soft mode can dominate that part in a cell.", "known_error": "These weren't themselves checked against measurements. In 356 oxide cells both constants were a median 2% above those of a method in VASP, whose static constant erred by about 25% against measured oxides. That one was 1.6 to 1.8 times too high for five of nine films with much La or Zr, and only 0.4 to 0.6 of the four highest measured constants, those of Nb₂O₅, SrTa₂O₆, LaLuO₃ and a bismuth borate.", "electronic_dielectric_constant": 4.76, "static_dielectric_constant": 24.1, "mean_born_charges_e": {"Bi": 4.14, "Ge": 3.55, "Nb": 5.89, "O": -2.45, "Pb": 3.06}}, "run_times": ["r²SCAN+rVV10 relaxation, perturbation theory with a field and Allen–Feldman sums in our DFT code (104 atoms): 1,018 s on 16 vCPUs (AMD EPYC)."]}